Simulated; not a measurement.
{"formula": "Na2BaMg(PO4)2", "space_group": "P-3m1", "property": "elastic stiffness", "method": {"name": "r²SCAN, from the stresses under strains of about 1% with the atoms relaxed, at 0 K", "program": "dft", "known_error": "In our tests of r²SCAN on semiconductors and insulators without moments, the bulk modulus was typically 6% from the measured one (167 crystals), and the shear modulus 4%, mostly too high (57)."}, "notes": ["The constants are the independent ones, in Voigt's notation, with x along a and y in the plane of a and b.", "The first three moduli are a polycrystal's, as Hill's means of Reuss's and Voigt's bounds, and they give the sound speeds and the Debye temperature. The hydrostatic bulk modulus is a single crystal's, in the limit of zero pressure. The minimum conductivity is Cahill's estimate of what vibrations alone would carry in the same solid fully disordered, at high temperature, and isn't the crystal's.", "An elastically stable crystal can still have unstable vibrations.", "The remaining notes are on the crystal's structure and ground state.", "A measured crystal that otherwise matches it is reported with a distortion to a lower symmetry, which the calculated one lacks.", "The gap in r²SCAN is typically 20 to 30% too narrow, by our tests."], "caution": "The crystal's structure or ground state is in some doubt; see the notes after the results.", "structure": {"cell": {"a": 5.329, "c": 6.941}, "sites": [["Na", "2d", "1/3", "2/3", 0.322], ["Ba", "1a", 0, 0, 0], ["Mg", "1b", 0, 0, 0.5], ["P", "2d", "1/3", "2/3", 0.7593], ["O", "2d", "1/3", "2/3", 0.9793], ["O", "6i", 0.1771, 0.8229, 0.6798]], "relaxed_in": "r²SCAN", "starting_structure": "a calculated one from the Materials Project"}, "values": {"bulk_modulus_GPa": 90.2, "shear_modulus_GPa": 51.0, "young_modulus_GPa": 129, "poisson_ratio": 0.26, "elastically_stable": true, "elastic_constants_GPa": {"C11": 177, "C12": 68.8, "C13": 47.6, "C33": 140, "C44": 47.0, "C14": -6.3}, "density_g_per_cm3": 3.87, "hydrostatic_bulk_modulus_GPa": 89.0, "bulk_modulus_bounds_GPa": [89.0, 91.3], "shear_modulus_bounds_GPa": [50.5, 51.6], "universal_anisotropy_index": 0.14, "bulk_over_shear_modulus": 1.77, "young_moduli_along_x_y_z_GPa": [142, 142, 121], "linear_compressibilities_along_x_y_z_per_TPa": [3.09, 3.09, 5.05], "longitudinal_sound_speed_km_per_s": 6.4, "transverse_sound_speed_km_per_s": 3.63, "mean_sound_speed_km_per_s": 4.04, "debye_temperature_K": 522, "minimum_lattice_thermal_conductivity_W_per_m_K": 1.4}, "ground_state": {"method": "r²SCAN", "program": "dft", "energy_above_hull_meV_per_atom": 5, "magnetic_order": "none"}, "notes_on_the_results": {"notes": ["The remaining notes are on the crystal's structure and ground state.", "The crystal lies 5 meV per atom above another structure of this formula, a measured one (COD 1548211) in space group P-3."]}, "run_times": {"this_property": ["r²SCAN relaxation in a fixed cell for the elastic constants, 5 runs (14 atoms, 144 k-points): from 6 s (1 step) to 16 s (5 steps) on 16 vCPUs (AMD EPYC), summing to 62 s."]}}